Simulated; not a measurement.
{"formula": "Ni2GaAl3", "space_group": "P-4m2", "property": "electric field gradients and quadrupole couplings", "method": {"name": "r²SCAN", "program": "our DFT code", "known_error": "In our tests on 74 crystals, 83 quadrupole couplings of various elements lay typically 10% from the measured ones, and within 25% four times in five, though small ones can be far off."}, "notes": ["The gradients are for atoms at rest. Vzz is the tensor's principal value of largest size. A coupling is the size of eQVzz/h, for the isotope's tabulated quadrupole moment Q (Stone, IAEA, INDC(NDS)-0833, 2021). A site's number counts its element's sites in the structure's order.", "The gradient at Ni is less sure than the known error says. In our repeats of gradients over 0.3 × 10²¹ V/m² that passed our other checks, our DFT code's and VASP's sizes differed by over a quarter at 17 of 48 sites of Ni and 12 of 44 of Ir, against 4% of all others."], "caution": "Some of these results are doubtful; see the notes after them.", "structure": {"cell": {"a": 3.98, "c": 5.633}, "sites": [["Ni", "2g", 0, 0.5, 0.2509], ["Ga", "1a", 0, 0, 0], ["Al", "1b", 0.5, 0.5, 0], ["Al", "1c", 0.5, 0.5, 0.5], ["Al", "1d", 0, 0, 0.5]], "relaxed_in": "r²SCAN", "starting_structure": "a calculated one from the Open Quantum Materials Database"}, "values": {"sites": {"Ni": {"Vzz_1e21_V_per_m2": -0.03}, "Ga": {"Vzz_1e21_V_per_m2": 0.37, "asymmetry": 0.0, "isotope": "69Ga", "quadrupole_coupling_size_MHz": 1.53, "highest_NQR_line_MHz": 0.765}, "Al1": {"Vzz_1e21_V_per_m2": -0.63, "asymmetry": 0.0, "Vzz_axis": "along c", "isotope": "27Al", "quadrupole_coupling_size_MHz": 2.25, "highest_NQR_line_MHz": 0.675}, "Al2": {"Vzz_1e21_V_per_m2": -0.12, "asymmetry": 0.0, "Vzz_axis": "along c", "isotope": "27Al", "quadrupole_coupling_size_MHz": 0.422, "highest_NQR_line_MHz": 0.127}, "Al3": {"Vzz_1e21_V_per_m2": 0.62, "asymmetry": 0.0, "Vzz_axis": "along c", "isotope": "27Al", "quadrupole_coupling_size_MHz": 2.19, "highest_NQR_line_MHz": 0.658}}}, "ground_state": {"method": "r²SCAN", "program": "our DFT code", "energy_above_hull_meV_per_atom": 110, "magnetic_order": "none"}, "notes_on_the_results": {"notes": ["At Al2, a coarser mesh of k-points changes the gradient by 7%.", "By Löwdin's projections, Al1's p orbital along the axis of Vzz holds 0.73 electrons, and the two across it 0.68 each on average; Al2's p orbital along the axis of Vzz holds 0.73 electrons, and the two across it 0.72 each on average; Al3's p orbital along the axis of Vzz holds 0.68 electrons, and the two across it 0.72 each on average. These counts move charge from anions to cations, so they compare only between sites with like neighbours, and to about 0.03 electron. In our tests an imbalance of under 0.2 electron followed the gradient poorly.", "At Ni and Ga, a coarser mesh of k-points may change the gradient by up to a quarter, or by 0.04 × 10²¹ V/m² where it is small.", "At Ni the asymmetry comes out as 0.81, and 61Ni's coupling and highest NQR line as 0.117 and 0.064 MHz. Only Vzz is given as a value, and it shows only that the gradient is near zero, since in a metal so small a one may be mostly the k-mesh's noise.", "Where the asymmetry is near 1, Vzz's sign and axis say little."]}, "run_times": {"this_property": ["Our DFT code, r²SCAN single point with electric field gradients (6 atoms, 4,356 k-points): 11 s on 16 vCPUs (AMD EPYC).", "Our DFT code, r²SCAN single point with electric field gradients (6 atoms, 2,048 k-points): 36 s on 4 vCPUs (Intel Xeon).", "Our DFT code, r²SCAN single point (6 atoms, 972 k-points): 14 s on 4 vCPUs (AMD EPYC).", "Together these used 6.3 vCPU-minutes."]}}